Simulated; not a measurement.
{"formula": "YHf2P3", "space_group": "Immm", "property": "plasma frequency and Fermi velocity", "method": {"name": "r²SCAN", "program": "The DFT code and BoltzTraP2 26.3.1", "known_error": "In our tests on 28 metals, its plasma frequencies missed the measured ones by 13% in the median and were mostly too high, most of all in the magnets Fe and FeSn, at 1.7 and 2.6 times the measured."}, "notes": ["BoltzTraP2 interpolated the bands from 290 irreducible k-points. The sums over the Fermi surface are at 300 K, without spin–orbit coupling. The plasma frequency is Drude's, unscreened. All electrons are taken to have one mean free path λ, which isn't calculated. Correlations that make electrons heavier are left out."], "structure": {"cell": {"a": 3.783, "b": 5.367, "c": 11.371}, "sites": [["Y", "2a", 0, 0, 0], ["Hf", "4i", 0, 0, 0.3386], ["P", "2d", 0.5, 0, 0.5], ["P", "4j", 0.5, 0, 0.1769]], "relaxed_in": "r²SCAN", "starting_structure": "a calculated one from the Alexandria database"}, "values": {"plasma_frequency_eV": 5.55, "rms_fermi_velocity_1e5_m_per_s": 8.57, "resistivity_times_mean_free_path_1e-16_ohm_m2": 14.0, "lowest_plasma_frequency_eV": 5.14, "highest_plasma_frequency_eV": 5.88, "resistivity_times_mean_free_path_along_best_axis_1e-16_ohm_m2": 12.4, "resistivity_times_mean_free_path_along_worst_axis_1e-16_ohm_m2": 16.7}, "ground_state": {"method": "r²SCAN", "program": "dft", "energy_above_hull_meV_per_atom": 60, "magnetic_order": "none"}, "notes_on_the_results": {"notes": ["The plasma frequency is 5.88 eV along b, 5.61 along a and 5.14 along c, with a root mean square of 5.55. On their own k-mesh, these sums have 0.31 states per eV and atom at the Fermi level.", "The resistivity times λ is 12.4 × 10⁻¹⁶ Ω m² along b, 13.5 along a and 16.7 along c, with a harmonic mean of 14.0."]}, "run_times": {"this_property": ["r²SCAN single point with band energies (6 atoms, 432 k-points, bands at 110 k-points): 20 s on 4 vCPUs (Intel Xeon).", "r²SCAN single point with band energies, 2 runs (6 atoms, 432 k-points): 5 s (bands at 290 k-points) and 7 s (bands at 320 k-points) on 16 vCPUs (AMD EPYC).", "BoltzTraP2, band interpolation and Boltzmann transport, 2 runs (6 atoms, 4 bands): 11 s (110 irreducible k-points) and 12 s (290 irreducible k-points) on 4 vCPUs (Intel Xeon).", "Together these used 6.1 vCPU-minutes."]}}